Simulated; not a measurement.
{"formula": "CaAgAl", "space_group": "P-6m2", "property": "orbital make-up of the electronic states", "method": {"name": "r²SCAN, with Löwdin's projections of the states", "program": "our DFT code", "known_error": "In our tests on 61 crystals, our DFT code and VASP agreed within 0.05 eV on a centre and 1 point on a share nine times in ten, but another choice of orbitals often changes a share by 10 to 60% of itself, and typically moves a centre by 0.1 eV, or by 0.3 for an early metal's d and 0.7 for a metal's p."}, "notes": ["Our DFT code projects the states on free atoms' orbitals, made orthogonal by Löwdin's method, and our own script averages over energy, so counts and shares are approximate.", "A shell's centre is the mean energy of the middle 80% of its filled states, over all its element's atoms, and its marks are the means around their 10% and 90% points. Its count includes its share of the bonds, so a formally empty shell has one too.", "Energies are from the Fermi level, and states are counted down to −12 eV, or −17 for Al 3p. A shell may have gaps between its marks, so its centre is a mean and needn't be a level. Weight in a distant band can pull a mark far out, and the centre too.", "Densities of states are of both spins, and are converged to about 5%, except beside narrow peaks and in dips. Those at the Fermi level are averaged over about 0.1 eV, so beside a steep edge they take in its tail.", "The rest of the states lies in shells that aren't named, such as most elements' outer s, or in no orbital, as between the atoms. Most metals' empty p shells aren't projected on, so their neighbours' counts and shares take in part of that weight.", "The empty d shell of Ca is projected on for the shares, and not for the counts.", "The d shell of Ca is wide enough to take in part of the neighbours' states, so its weight at the Fermi level can be too high."], "caution": "The crystal's structure or ground state is in some doubt; see the notes after the results.", "values": {"filled_shells": {"Ag 4d": {"electrons_per_atom": 9.8, "centre_eV": -5.08, "lower_mark_eV": -5.6, "upper_mark_eV": -4.5}, "Al 3p": {"electrons_per_atom": 2.9, "centre_eV": -1.66, "lower_mark_eV": -4.9, "upper_mark_eV": -0.2}}, "states_at_the_fermi_level_per_eV_per_atom": 0.5, "mean_states_per_eV_per_atom_in_ranges_from_the_fermi_level": {"−1.5 to 0 eV": 0.5, "−0.3 to 0 eV": 0.62, "0 to 0.3 eV": 0.44, "0 to 1.5 eV": 0.43}, "shares_at_the_fermi_level_percent": {"Al 3p": 57, "Ca 3d": 27, "Ag 4d": 4, "the rest": 12}, "states_at_the_fermi_level_per_eV_per_atom_of_its_element": {"Ca 3d": 0.41, "Ag 4d": 0.055, "Al 3p": 0.86}}, "structure": {"cell": {"a": 4.644, "c": 3.679}, "sites": [["Ca", "1a", 0, 0, 0], ["Ag", "1d", "1/3", "2/3", 0.5], ["Al", "1f", "2/3", "1/3", 0.5]], "relaxed_in": "r²SCAN", "starting_structure": "a calculated one from the Alexandria database"}, "ground_state": {"method": "r²SCAN", "program": "our DFT code", "energy_above_hull_meV_per_atom": 56, "magnetic_order": "none"}, "notes_on_the_results": {"notes": ["Within 1.5 eV of the Fermi level the density of states, per eV and atom and averaged over about 0.1 eV, is highest (0.69) at −0.25 eV. Within 1.5 eV of the Fermi level it is lowest (0.29) at −1.40 eV.", "The remaining notes are on the crystal's structure and ground state.", "Another structure of this formula, one built by analogy with a form of CaAuAl, in space group Pnma, lies 55 meV per atom below the crystal."]}, "run_times": {"this_property": ["Our DFT code, r²SCAN single point with density of states, 2 runs (3 atoms, 810 k-points, 4,608-point k-mesh for the density of states): 29 to 30 s each on 4 vCPUs (Intel Xeon).", "Of these, the runs added for the analysis of the shells (methods run: r²SCAN) used 1.9 vCPU-minutes.", "Of these, the runs added for the analysis of the Fermi level (methods run: r²SCAN) used 2.0 vCPU-minutes.", "A calculation may also rest on runs that weren't added for it."]}}